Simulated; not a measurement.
{"formula": "Ca2IrGe3", "space_group": "Fmmm", "property": "Mössbauer parameters", "of": {"nucleus": "193Ir"}, "method": {"name": "r²SCAN", "program": "dft", "known_error": "These runs use's own PAW data, which differ from the ground state's."}, "notes": ["Spin–orbit coupling is left out, which can move the gradients at and beside Ir. In our tests it moved some heavy elements' by next to nothing, and Bi's in Bi₂Se₃ by over half."], "values": {"sites": {"Ir": {"isomer_shift_mm_per_s": 0.41, "quadrupole_splitting_mm_per_s": 4.09, "Vzz_1e21_V_per_m2": 26.5, "asymmetry": 0, "Vzz_axis": "along b"}}}, "structure": {"cell": {"a": 8.431, "b": 8.698, "c": 14.551}, "sites": [["Ca", "8f", 0.25, 0.25, 0.25], ["Ca", "8h", 0, 0.2409, 0], ["Ir", "8i", 0, 0, 0.1659], ["Ge", "8i", 0, 0, 0.3282], ["Ge", "16n", 0.2446, 0, 0.0857]], "relaxed_in": "r²SCAN", "starting_structure": "a calculated one from the Alexandria database"}, "ground_state": {"method": "r²SCAN", "program": "dft", "energy_above_hull_meV_per_atom": 66, "magnetic_order": "none"}, "notes_on_the_results": {"notes": ["The parameters are for atoms at rest. Velocities are for the γ ray of 73 keV. The splitting has the sign of eQVzz, for the ground level's tabulated quadrupole moment Q of +751 mb (Stone, IAEA, INDC(NDS)-0833, 2021).", "By Löwdin's projections in the DFT code, Ir's d orbitals hold 8.22 electrons, and dxy + dx²−y² − (dxz + dyz)/2 − dz² is −0.21, with z along the axis of Vzz. These counts move charge from anions to cations, so they compare only between sites with like neighbours, and to about 0.03 electron. A positive imbalance makes Vzz more positive, but uneven p orbitals, which aren't counted, often outweigh it.", "The isomer shift is against Ir metal, from the density at the nucleus by a straight line that is fitted to the measured shifts of 7 sites. So few sites make the known error itself unsure, and five of them are complex ions, which we calculated in salts of our own choice."]}, "run_times": {"this_property": ["r²SCAN single point with electric field gradients (12 atoms, 768 k-points): 2.4 min on 4 vCPUs (Intel Xeon).", "r²SCAN single point with electric field gradients on a coarser k-mesh as a check (12 atoms, 360 k-points): 97 s on 4 vCPUs (Intel Xeon).", "r²SCAN single point (12 atoms, 360 k-points): 13 s on 16 vCPUs (AMD EPYC).", "Together these used 19 vCPU-minutes."]}}